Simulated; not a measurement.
{"formula": "YF3", "space_group": "Pnma", "property": "a dopant's or impurity's charge states, levels and formation energy", "of": {"defect": "interstitial P"}, "series": ["Guests between the atoms in YF3 (Pnma)", "P between the atoms in different crystals"], "results": {"r²SCAN": {"method": {"name": "r²SCAN supercell at one k-point, searched from several starting structures in PBEsol, with more supplied afterwards, corrected for its size, and set against HSE06's band edges, with the energies of the states that are stable or nearly so from a larger supercell of 192 atoms", "program": "VASP 6.6.1 for the supercells and the alignment of the band edges, and our DFT code for the host's permittivities, gap in HSE06 and competing phases, with our own scripts for the search, the relaxations and the size correction", "known_error": "As it's run here, against 10 measured levels of interstitials (all in Si or Ge), this method was 0.08 eV off on average, or 7% of the gap (18% at worst), where guessing mid-gap is 27% off. Any that it didn't find in the gap (2) count as at its edge. That passed our mark. The tests of the method as it's run here weren't blind: the calculation, and our rules for which values count, were refined after results on those cases had been seen, though nothing was fitted to them. Formation energies were checked only for 8 interstitial 3d metals in Si, and were 0.43 eV (16%) from measured ones on average, and mostly too low.", "formation_energies": "They are VASP's, all lowered by 0.05 eV, which is our DFT code's difference from it on single points at a charge of +1, each with its own elements. That is because VASP's PAW files here are lighter. At a charge of +5 the shifted energy still lies about 0.33 eV above our DFT code's."}, "values": {"host_band_gap_in_HSE06_eV": 10.26, "stable_charges": [5, 3, 1, 0, -1, -3, -4], "transition_levels": [{"charges": "+5/+3", "above_valence_band_eV": 3.51, "below_conduction_band_eV": 6.74}, {"charges": "+3/+1", "above_valence_band_eV": 4.77, "below_conduction_band_eV": 5.48}, {"charges": "+1/0", "above_valence_band_eV": 5.46, "below_conduction_band_eV": 4.8}, {"charges": "0/-1", "above_valence_band_eV": 6.17, "below_conduction_band_eV": 4.09}, {"charges": "-1/-3", "above_valence_band_eV": 7.43, "below_conduction_band_eV": 2.83}, {"charges": "-3/-4", "above_valence_band_eV": 9.3, "below_conduction_band_eV": 0.96}], "formation_energy_with_fermi_level_at_valence_band_top_eV": {"+5": -15.43, "+4": -10.99, "+3": -8.41, "+2": -3.26, "+1": 1.14, "0": 6.6, "-1": 12.76, "-2": 20.3, "-3": 27.62, "-4": 36.91, "-5": 47.31}, "formation_energy_with_fermi_level_in_mid_gap_eV": 6.27, "growth_for_these_energies": {"favours_the_defect": "most", "chemical_potentials_from_elements_at_0_K_eV": {"P": 0.0}, "in_equilibrium_with": ["elemental P"]}, "unpaired_electrons": {"+5": 0, "+3": 0, "+1": 0, "0": 1, "-1": 0, "-3": 0, "-4": 1}, "capture_of_a_carrier": {"charge_before": 2, "captures": "hole", "zero_phonon_line_eV": 5.15, "relaxation_energy_eV": 3.45, "mean_phonon_energy_meV": 31, "huang_rhys_factor": 109.9, "classical_barrier_to_nonradiative_capture_eV": 0.21, "emission_peak_if_radiative_eV": 1.7, "emission_width_at_300_K_eV": 1.05}, "further_charges_may_be_stable": true}, "bader_charges": {"method": "Bader's partition of r²SCAN's density in our DFT code, on VASP's structures and spins, in units of e. They are usually much smaller than formal charges.", "by_the_cell's_charge": {"+5": {"guest": 4.05, "nearest_neighbours": [{"element": "F", "count": 6, "mean_charge": -0.82, "in_the_perfect_crystal": -0.81}]}, "+3": {"guest": 2.35, "nearest_neighbours": [{"element": "F", "count": 4, "mean_charge": -0.81, "in_the_perfect_crystal": -0.81}]}, "+1": {"guest": 0.89, "nearest_neighbours": [{"element": "F", "count": 3, "mean_charge": -0.78, "in_the_perfect_crystal": -0.81}]}, "0": {"guest": 0.24, "nearest_neighbours": [{"element": "F", "count": 2, "mean_charge": -0.8, "in_the_perfect_crystal": -0.81}]}, "−1": {"guest": -0.31, "nearest_neighbours": [{"element": "F", "count": 1, "mean_charge": -0.82, "in_the_perfect_crystal": -0.82}]}, "−3": {"guest": -1.64, "nearest_neighbours": [{"element": "Y", "count": 6, "mean_charge": 2.32, "in_the_perfect_crystal": 2.43}, {"element": "F", "count": 8, "mean_charge": -0.82, "in_the_perfect_crystal": -0.81}]}, "−4": {"guest": -1.7, "nearest_neighbours": [{"element": "Y", "count": 5, "mean_charge": 2.17, "in_the_perfect_crystal": 2.43}, {"element": "F", "count": 7, "mean_charge": -0.82, "in_the_perfect_crystal": -0.81}]}}}, "second_code": {"method": "Our DFT code repeated the stable states in r²SCAN as single points on VASP's structures and spins, with its own PAW files and its own energies of the elements. It then searched each for a lower electronic state, with the spin free and the atoms held. The structures, the band edges, any change in a larger supercell and any hydrogen-like estimate are taken from the first calculation, so those aren't checked.", "levels_above_valence_band": {"(+5/+3)": {"VASP_eV": 3.51, "dft_eV": 3.62, "difference_as_percent_of_the_gap": 1.0}, "(+3/+1)": {"VASP_eV": 4.77, "dft_eV": 4.84, "difference_as_percent_of_the_gap": 0.6}, "(+1/0)": {"VASP_eV": 5.46, "dft_eV": 5.49, "difference_as_percent_of_the_gap": 0.3}, "(0/−1)": {"VASP_eV": 6.17, "dft_eV": 6.16, "difference_as_percent_of_the_gap": 0.0}, "(−1/−3)": {"VASP_eV": 7.43, "dft_eV": 7.43, "difference_as_percent_of_the_gap": 0.1}, "(−3/−4)": {"VASP_eV": 9.3, "dft_eV": 9.23, "difference_as_percent_of_the_gap": -0.6}}, "formation_energy_from_the_elements_in_mid_gap": {"VASP_eV": 6.32, "dft_eV": 6.27, "difference_as_percent": -0.8}, "search_by_charge": {"+5": "It found no state more than 0.05 eV lower.", "+3": "It found no state more than 0.05 eV lower.", "+1": "It found no state more than 0.05 eV lower.", "0": "It found no state more than 0.05 eV lower.", "−1": "It found no state more than 0.05 eV lower.", "−3": "It found no state more than 0.05 eV lower.", "−4": "It found no state more than 0.05 eV lower."}}, "g0w0": {"method": "Our DFT code ran G₀W₀ from r²SCAN, without spin–orbit coupling, on the host's own cell, with a k-mesh of 3×3×2, and on the defect's closed shells, with the supercell's 96 sites and one k-point. A closed shell's quasiparticle gives the level with the atoms held, and our own code corrects that for the cell's size, taking its charge as a point. VASP's energy of the relaxation that follows is added where an electron leaves, and subtracted where one arrives. A level that takes several electrons at once is the mean of its steps. These levels weren't converged in the cell's size or checked against measurements, and a d or f level can depend strongly on the functional from which G₀W₀ starts.", "host's_gap_eV": 12.17, "levels": {"(+5/+3)": {"r²SCAN's_level_as_percent_of_HSE06's_gap": 34, "G₀W₀'s_level_above_its_valence_band_eV": 4.7, "as_percent_of_its_gap": 39, "steps": [{"from_charge": 5, "to_charge": 4, "G₀W₀'s_level_with_the_atoms_held_eV": 9.68, "r²SCAN's_relaxation_energy_eV": 3.54, "change_in_a_larger_supercell_eV": -0.07}, {"from_charge": 3, "to_charge": 4, "G₀W₀'s_level_with_the_atoms_held_eV": 1.1, "r²SCAN's_relaxation_energy_eV": 2.27, "change_in_a_larger_supercell_eV": -0.03}]}, "(+3/+1)": {"r²SCAN's_level_as_percent_of_HSE06's_gap": 47, "G₀W₀'s_level_above_its_valence_band_eV": 6.02, "as_percent_of_its_gap": 49, "steps": [{"from_charge": 3, "to_charge": 2, "G₀W₀'s_level_with_the_atoms_held_eV": 10.23, "r²SCAN's_relaxation_energy_eV": 3.56, "change_in_a_larger_supercell_eV": -0.02}, {"from_charge": 1, "to_charge": 2, "G₀W₀'s_level_with_the_atoms_held_eV": 3.6, "r²SCAN's_relaxation_energy_eV": 1.8, "change_in_a_larger_supercell_eV": -0.01}]}, "(+1/0)": {"r²SCAN's_level_as_percent_of_HSE06's_gap": 53, "G₀W₀'s_level_above_its_valence_band_eV": 6.62, "as_percent_of_its_gap": 54, "steps": [{"from_charge": 1, "to_charge": 0, "G₀W₀'s_level_with_the_atoms_held_eV": 9.3, "r²SCAN's_relaxation_energy_eV": 2.74, "change_in_a_larger_supercell_eV": 0.05}]}, "(0/−1)": {"r²SCAN's_level_as_percent_of_HSE06's_gap": 60, "G₀W₀'s_level_above_its_valence_band_eV": 7.31, "as_percent_of_its_gap": 60, "steps": [{"from_charge": -1, "to_charge": 0, "G₀W₀'s_level_with_the_atoms_held_eV": 5.72, "r²SCAN's_relaxation_energy_eV": 1.58}]}, "(−1/−3)": {"r²SCAN's_level_as_percent_of_HSE06's_gap": 72, "G₀W₀'s_level_above_its_valence_band_eV": 8.7, "as_percent_of_its_gap": 71, "steps": [{"from_charge": -1, "to_charge": -2, "G₀W₀'s_level_with_the_atoms_held_eV": 11.25, "r²SCAN's_relaxation_energy_eV": 2.37, "change_in_a_larger_supercell_eV": 0.01}, {"from_charge": -3, "to_charge": -2, "G₀W₀'s_level_with_the_atoms_held_eV": 6.35, "r²SCAN's_relaxation_energy_eV": 1.69, "change_in_a_larger_supercell_eV": 0.47, "doubt": "The guest has a host atom's site at a charge of −2 but not at −3, so this relaxation energy includes that rearrangement."}]}, "(−3/−4)": {"r²SCAN's_level_as_percent_of_HSE06's_gap": 91, "G₀W₀'s_level_above_its_valence_band_eV": 10.81, "as_percent_of_its_gap": 89, "steps": [{"from_charge": -3, "to_charge": -4, "G₀W₀'s_level_with_the_atoms_held_eV": 12.13, "r²SCAN's_relaxation_energy_eV": 0.63, "change_in_a_larger_supercell_eV": -0.69}]}}}}, "HSE06": {"method": {"name": "HSE06 supercell at one k-point, with the atoms relaxed from where r²SCAN left them after a search in PBEsol, and also from where the other hybrid did, and from the structures that were supplied afterwards, and corrected for its size, with r²SCAN's changes of energy in a larger supercell of 192 atoms", "program": "Our DFT code, after the semilocal runs in VASP 6.6.1, with our own scripts for the search, the relaxations and the size correction", "known_error": "As it's run here, against 9 measured levels of interstitials (all in Si or Ge), this method was 0.13 eV off on average, or 12% of the gap (28% at worst), where guessing mid-gap is 26% off. Any that it didn't find in the gap (2) count as at its edge. That missed our pass mark, since it lacked over a fifth of the levels. It gave no value for 1 more. The tests of the method as it's run here weren't blind: the calculation, and our rules for which values count, were refined after results on those cases had been seen, though nothing was fitted to them."}, "values": {"host_band_gap_eV": 10.22, "stable_charges": [5, 3, 1, 0, -1, -3, -4], "transition_levels": [{"charges": "+5/+3", "above_valence_band_eV": 3.78, "below_conduction_band_eV": 6.45}, {"charges": "+3/+1", "above_valence_band_eV": 4.96, "below_conduction_band_eV": 5.26}, {"charges": "+1/0", "above_valence_band_eV": 5.64, "below_conduction_band_eV": 4.59}, {"charges": "0/-1", "above_valence_band_eV": 6.21, "below_conduction_band_eV": 4.01}, {"charges": "-1/-3", "above_valence_band_eV": 7.5, "below_conduction_band_eV": 2.72}, {"charges": "-3/-4", "above_valence_band_eV": 9.35, "below_conduction_band_eV": 0.88}], "capture_of_a_carrier": {"charge_before": 0, "captures": "hole", "zero_phonon_line_eV": 5.64, "relaxation_energy_eV": 2.19, "mean_phonon_energy_meV": 38, "huang_rhys_factor": 57.6, "classical_barrier_to_nonradiative_capture_eV": 1.35, "emission_peak_if_radiative_eV": 3.44, "emission_width_at_300_K_eV": 0.86}, "further_charges_may_be_stable": true}}, "DD-RSH-CAM": {"method": {"name": "DD-RSH-CAM supercell at one k-point, with the atoms relaxed from where r²SCAN left them after a search in PBEsol, and also from where the other hybrid did, and from the structures that were supplied afterwards, and corrected for its size, with r²SCAN's changes of energy in a larger supercell of 192 atoms", "program": "Our DFT code, after the semilocal runs in VASP 6.6.1, with our own scripts for the search, the relaxations and the size correction", "known_error": "As it's run here, against 9 measured levels of interstitials (all in Si or Ge), this method was 0.23 eV off on average, or 20% of the gap (54% at worst), and mostly too high, where guessing mid-gap is 26% off. Any that it didn't find in the gap (2) count as at its edge. That missed our pass mark, since it lacked over a fifth of the levels. It gave no value for 1 more. The tests of the method as it's run here weren't blind: the calculation, and our rules for which values count, were refined after results on those cases had been seen, though nothing was fitted to them."}, "values": {"host_band_gap_eV": 13.52, "stable_charges": [5, 3, 1, 0, -1, -3, -4, -5], "further_charges_may_be_stable": true, "transition_levels": [{"charges": "+5/+3", "above_valence_band_eV": 6.53, "below_conduction_band_eV": 6.99}, {"charges": "+3/+1", "above_valence_band_eV": 7.43, "below_conduction_band_eV": 6.09}, {"charges": "+1/0", "above_valence_band_eV": 7.93, "below_conduction_band_eV": 5.59}, {"charges": "0/-1", "above_valence_band_eV": 8.54, "below_conduction_band_eV": 4.97}, {"charges": "-1/-3", "above_valence_band_eV": 9.85, "below_conduction_band_eV": 3.66}, {"charges": "-3/-4", "above_valence_band_eV": 11.84, "below_conduction_band_eV": 1.68}, {"charges": "-4/-5", "above_valence_band_eV": 13.06, "below_conduction_band_eV": 0.45}], "capture_of_a_carrier": {"charge_before": 0, "captures": "hole", "zero_phonon_line_eV": 7.93, "relaxation_energy_eV": 2.47, "mean_phonon_energy_meV": 39, "huang_rhys_factor": 62.9, "classical_barrier_to_nonradiative_capture_eV": 3.02, "emission_peak_if_radiative_eV": 5.46, "emission_width_at_300_K_eV": 0.92}}}}, "agreement": "The functionals r²SCAN, HSE06 and DD-RSH-CAM agree that this defect can turn positive (a donor level) or negative (an acceptor level), but not on its charges: in r²SCAN and HSE06 it is stable at a charge of +5, +3, +1, 0, −1, −3 and −4; in DD-RSH-CAM at +5, +3, +1, 0, −1, −3, −4 and −5. A level counts here however deep it is, and needn't dope the crystal. Further charges may be stable in each. Of the levels that can be compared, (+5/+3) differs most: r²SCAN, HSE06 and DD-RSH-CAM put it 34%, 37% and 48% of the way up their gaps, and differ by 14% of the gap. These results aren't independent: they share the structures that were supplied, the hybrids otherwise start from r²SCAN's structures and spins, or from each other's, and try no other charge, and r²SCAN takes HSE06's band edges.", "formation_energy_from_the_elements_in_mid_gap": {"about": "The guest comes from its element at 0 K, and any atom that it replaces returns to its own, so no compound limits their chemical potentials. The Fermi level is in the middle of HSE06's gap, and each method has its own lowest charge there. The elements have r²SCAN's structures and magnetic orders in each method, but for weak moments and moves worth under 0.05 eV, and any change that r²SCAN found in a larger supercell is added in each. Unless it's noted otherwise, the r²SCAN and rev-vdW-DF2 values are VASP's, shifted by our DFT code's difference from it on single points in r²SCAN. The HSE06 value comes from the same code and supercells as its levels, with no dispersion forces. The rev-vdW-DF2 value comes from single points in VASP on r²SCAN's structures and spins, at each charge within 0.5 eV of the lowest in r²SCAN. HSE06's and rev-vdW-DF2's formation energies haven't been checked against measurements.", "r²SCAN": {"program": "VASP, shifted towards our DFT code", "charge": 1, "energy_eV": 6.27}, "HSE06": {"program": "our DFT code", "charge": 1, "energy_eV": 6.18, "by_charge_with_fermi_level_at_valence_band_top_eV": {"+5": -16.41, "+3": -8.86, "+1": 1.07, "0": 6.7, "−1": 12.91, "−3": 27.92, "−4": 37.27}}, "rev-vdW-DF2": {"program": "VASP, shifted towards our DFT code", "charge": 1, "energy_eV": 5.95}, "agreement": {"on_the_sign": "they agree", "spread_eV": 0.32, "spread_as_percent_of_the_mean_size": 5}}, "explaining_quantities": {"about": "These are for the first supercell, and the charges that came out stable, except those whose energy is only an estimate. Each functional relaxes from the last one's structure, and stops once it's predicted to gain under 8 meV more (16 in r²SCAN, after its first step), so distances may be a few hundredths of an Å off its own minimum, or still the last one's. One k-point can split bonds that should be equal, by as much as 6% for a soft centre in a narrow gap, and so a splitting of that size doesn't show a real distortion. A guest's move off its site may be false too. Orbitals are Kohn–Sham ones at the supercell's one k-point, which misses the band edges, and count from that functional's own valence-band top with no correction for the cell's charge, so they aren't transition levels. The nearest atoms needn't all be bonded.", "host_band_edges_on_r²SCAN's_structure_with_the_mean_potentials_aligned": {"r²SCAN": {"valence_band_top_eV": 0.0, "conduction_band_bottom_eV": 8.68}, "HSE06": {"valence_band_top_eV": -1.09, "conduction_band_bottom_eV": 9.17}}, "host_static_permittivity_in_r²SCAN_principal_values": [9.2, 9.3, 14.2], "r²SCAN": {"moments_and_shares": "within VASP's atomic spheres", "by_charge": {"+5": {"nearest_atoms_Å": {"F": [1.6, 1.6, 1.61, 1.61, 1.62, 1.62]}, "largest_move_of_a_host_atom_Å": 0.81, "the_cell's_moment_μB": 0, "highest_filled_orbital": {"eV": -0.02, "percent_on_the_guest": 0}, "lowest_empty_orbital": {"eV": 7.29, "percent_on_the_guest": 34}}, "+3": {"nearest_atoms_Å": {"F": [1.65, 1.7, 1.75, 1.86]}, "largest_move_of_a_host_atom_Å": 0.76, "the_cell's_moment_μB": 0, "highest_filled_orbital": {"eV": 1.48, "percent_on_the_guest": 32}, "lowest_empty_orbital": {"eV": 7.55, "percent_on_the_guest": 30}}, "+1": {"nearest_atoms_Å": {"F": [1.79, 1.86, 1.97, 2.56]}, "largest_move_of_a_host_atom_Å": 0.68, "the_cell's_moment_μB": 0, "highest_filled_orbital": {"eV": 3.25, "percent_on_the_guest": 46}, "lowest_empty_orbital": {"eV": 6.11, "percent_on_the_guest": 50}}, "0": {"nearest_atoms_Å": {"F": [1.78, 2.07], "Y": [2.62, 2.64]}, "largest_move_of_a_host_atom_Å": 0.85, "the_cell's_moment_μB": 1, "moment_on_the_guest_μB": 0.4, "highest_filled_orbital": {"eV": 3.8, "percent_on_the_guest": 61}, "lowest_empty_orbital": {"eV": 5.92, "percent_on_the_guest": 56}}, "-1": {"nearest_atoms_Å": {"F": [1.73], "Y": [2.58, 2.63, 2.67]}, "largest_move_of_a_host_atom_Å": 1.87, "the_cell's_moment_μB": 0, "highest_filled_orbital": {"eV": 4.51, "percent_on_the_guest": 48}, "lowest_empty_orbital": {"eV": 7.54, "percent_on_the_guest": 29}}, "-3": {"nearest_atoms_Å": {"Y": [2.73, 2.73, 2.86, 2.86, 2.91, 2.91], "F": [2.77, 2.77, 2.79, 2.8, 2.82, 2.82]}, "largest_move_of_a_host_atom_Å": 1.09, "the_cell's_moment_μB": 0, "highest_filled_orbital": {"eV": 4.31, "percent_on_the_guest": 45}, "lowest_empty_orbital": {"eV": 7.94, "percent_on_the_guest": 0}}, "-4": {"nearest_atoms_Å": {"Y": [2.61, 2.67, 2.67, 2.84, 2.95], "F": [2.81, 2.92, 2.97, 2.98, 3.05, 3.05, 3.1]}, "largest_move_of_a_host_atom_Å": 3.38, "the_cell's_moment_μB": 1, "moment_on_the_guest_μB": -0.01, "highest_filled_orbital": {"eV": 7.54, "percent_on_the_guest": 1}, "lowest_empty_orbital": {"eV": 8.42, "percent_on_the_guest": 0}}}}, "HSE06": {"moments_and_shares": "Hirshfeld's and Voronoi's, in our DFT code", "by_charge": {"+5": {"nearest_atoms_Å": {"F": [1.59, 1.59, 1.6, 1.6, 1.6, 1.6]}, "largest_move_of_a_host_atom_Å": 0.81, "the_cell's_moment_μB": 0, "highest_filled_orbital": {"eV": -0.03, "percent_on_the_guest": 0}, "lowest_empty_orbital": {"eV": 9.24, "percent_on_the_guest": 14}}, "+3": {"nearest_atoms_Å": {"F": [1.64, 1.68, 1.73, 1.85]}, "largest_move_of_a_host_atom_Å": 0.78, "the_cell's_moment_μB": 0, "highest_filled_orbital": {"eV": 2.02, "percent_on_the_guest": 39}, "lowest_empty_orbital": {"eV": 9.25, "percent_on_the_guest": 25}}, "+1": {"nearest_atoms_Å": {"F": [1.77, 1.81, 1.98, 2.59]}, "largest_move_of_a_host_atom_Å": 0.67, "the_cell's_moment_μB": 0, "highest_filled_orbital": {"eV": 3.82, "percent_on_the_guest": 57}, "lowest_empty_orbital": {"eV": 7.94, "percent_on_the_guest": 48}}, "0": {"nearest_atoms_Å": {"F": [1.76, 2.08], "Y": [2.63, 2.63]}, "largest_move_of_a_host_atom_Å": 0.84, "the_cell's_moment_μB": 1, "moment_on_the_guest_μB": 0.67, "highest_filled_orbital": {"eV": 4.44, "percent_on_the_guest": 64}, "lowest_empty_orbital": {"eV": 7.34, "percent_on_the_guest": 59}}, "-1": {"nearest_atoms_Å": {"F": [1.72], "Y": [2.58, 2.64, 2.67]}, "largest_move_of_a_host_atom_Å": 1.86, "the_cell's_moment_μB": 0, "highest_filled_orbital": {"eV": 5.19, "percent_on_the_guest": 61}, "lowest_empty_orbital": {"eV": 9.19, "percent_on_the_guest": 38}}, "-3": {"nearest_atoms_Å": {"Y": [2.73, 2.74, 2.86, 2.86, 2.9, 2.91], "F": [2.76, 2.77, 2.79, 2.79, 2.81, 2.8]}, "largest_move_of_a_host_atom_Å": 1.07, "the_cell's_moment_μB": 0, "highest_filled_orbital": {"eV": 4.99, "percent_on_the_guest": 58}, "lowest_empty_orbital": {"eV": 9.39, "percent_on_the_guest": 8}}, "-4": {"nearest_atoms_Å": {"Y": [2.59, 2.65, 2.67, 2.83, 2.94], "F": [2.83, 2.93, 2.94, 2.99, 3.05, 3.06, 3.1]}, "largest_move_of_a_host_atom_Å": 3.38, "the_cell's_moment_μB": 1, "moment_on_the_guest_μB": 0.04, "highest_filled_orbital": {"eV": 8.26, "percent_on_the_guest": 5}, "lowest_empty_orbital": {"eV": 9.81, "percent_on_the_guest": 9}}}}, "DD-RSH-CAM": {"moments_and_shares": "Hirshfeld's and Voronoi's, in our DFT code", "by_charge": {"+5": {"nearest_atoms_Å": {"F": [1.57, 1.57, 1.58, 1.58, 1.58, 1.58]}, "largest_move_of_a_host_atom_Å": 0.81, "the_cell's_moment_μB": 0, "highest_filled_orbital": {"eV": -0.06, "percent_on_the_guest": 0}, "lowest_empty_orbital": {"eV": 12.88, "percent_on_the_guest": 2}}, "+3": {"nearest_atoms_Å": {"F": [1.6, 1.63, 1.68, 1.81]}, "largest_move_of_a_host_atom_Å": 0.86, "the_cell's_moment_μB": 0, "highest_filled_orbital": {"eV": 3.06, "percent_on_the_guest": 46}, "lowest_empty_orbital": {"eV": 12.9, "percent_on_the_guest": 18}}, "+1": {"nearest_atoms_Å": {"F": [1.67, 1.72, 2.06], "Y": [2.66]}, "largest_move_of_a_host_atom_Å": 0.75, "the_cell's_moment_μB": 0, "highest_filled_orbital": {"eV": 5.05, "percent_on_the_guest": 58}, "lowest_empty_orbital": {"eV": 11.8, "percent_on_the_guest": 42}}, "0": {"nearest_atoms_Å": {"F": [1.71, 2.12], "Y": [2.63, 2.64]}, "largest_move_of_a_host_atom_Å": 0.81, "the_cell's_moment_μB": 1, "moment_on_the_guest_μB": 0.69, "highest_filled_orbital": {"eV": 5.48, "percent_on_the_guest": 60}, "lowest_empty_orbital": {"eV": 10.75, "percent_on_the_guest": 59}}, "-1": {"nearest_atoms_Å": {"F": [1.69], "Y": [2.6, 2.66, 2.68]}, "largest_move_of_a_host_atom_Å": 1.88, "the_cell's_moment_μB": 0, "highest_filled_orbital": {"eV": 6.52, "percent_on_the_guest": 62}, "lowest_empty_orbital": {"eV": 12.69, "percent_on_the_guest": 36}}, "-3": {"nearest_atoms_Å": {"Y": [2.75, 2.75, 2.88, 2.88, 2.92, 2.92], "F": [2.79, 2.79, 2.81, 2.81, 2.83, 2.83]}, "largest_move_of_a_host_atom_Å": 1.1, "the_cell's_moment_μB": 0, "highest_filled_orbital": {"eV": 6.29, "percent_on_the_guest": 60}, "lowest_empty_orbital": {"eV": 12.71, "percent_on_the_guest": 9}}, "-4": {"nearest_atoms_Å": {"Y": [2.62, 2.68, 2.7, 2.85, 2.9], "F": [2.83, 2.93, 2.95, 2.98, 3.05, 3.07, 3.13]}, "largest_move_of_a_host_atom_Å": 3.36, "the_cell's_moment_μB": 1, "moment_on_the_guest_μB": 0.04, "highest_filled_orbital": {"eV": 9.76, "percent_on_the_guest": 6}, "lowest_empty_orbital": {"eV": 13.16, "percent_on_the_guest": 10}}, "-5": {"nearest_atoms_Å": {"Y": [2.67, 2.68, 2.69, 2.7, 2.77, 2.77], "F": [2.82, 2.82, 2.86, 2.86, 2.93, 2.93]}, "largest_move_of_a_host_atom_Å": 1.17, "the_cell's_moment_μB": 0, "highest_filled_orbital": {"eV": 10.18, "percent_on_the_guest": 13}, "lowest_empty_orbital": {"eV": 12.85, "percent_on_the_guest": 10}}}}}, "structure": {"host": {"relaxed_in": "r²SCAN", "relaxed_by": "our DFT code", "cell": {"a": 6.373, "b": 6.861, "c": 4.377}, "sites": [["Y", "4c", 0.1311, 0.25, 0.0619], ["F", "4c", 0.4773, 0.25, 0.9116], ["F", "8d", 0.1653, 0.5632, 0.8795]], "starting_structure": "a measured one from the Crystallography Open Database"}, "defect_in_r²SCAN": {"supercell_vectors_Å": [[6.373, -6.861, 4.377], [-6.373, -6.861, -4.377], [6.373, 0.0, -8.753]], "the_16_nearest_atoms_from_the_guest_by_charge_Å": {"+5": [["F", -1.41, -0.4, 0.66], ["F", 1.41, 0.4, -0.66], ["F", -0.18, 1.51, 0.54], ["F", 0.19, -1.51, -0.54], ["F", -0.82, 0.41, -1.33], ["F", 0.82, -0.41, 1.33], ["F", 0.84, -0.4, -2.86], ["F", -0.84, 0.4, 2.86], ["Y", 2.51, -2.08, 0.42], ["Y", -2.52, 2.08, -0.42], ["F", 0.84, -2.87, 1.68], ["F", -0.85, 2.87, -1.68], ["F", -2.68, -1.56, -1.49], ["F", 2.68, 1.56, 1.49], ["Y", 1.1, 1.95, -2.64], ["Y", -1.1, -1.95, 2.64]], "+3": [["F", 1.41, 0.53, -0.69], ["F", -0.84, 0.38, -1.42], ["F", -0.23, 1.68, 0.43], ["F", 0.49, -1.58, -0.85], ["F", 1.4, -0.17, 1.53], ["F", -2.35, -0.03, 0.56], ["F", -0.87, 0.58, 2.64], ["Y", -1.0, -1.61, 2.18], ["Y", 2.54, -1.83, 0.3], ["F", 0.95, -0.22, -2.99], ["Y", -2.52, 2.03, -0.44], ["F", 0.9, -2.75, 1.52], ["F", -1.97, -2.67, 0.43], ["Y", 0.98, 1.97, 2.54], ["Y", -0.83, -1.71, -2.83], ["Y", 1.09, 2.06, -2.62]], "+1": [["F", 1.55, 0.63, -0.64], ["F", -1.07, 1.41, 0.58], ["F", -1.49, -1.11, 0.65], ["F", -0.16, -1.96, -1.64], ["Y", 0.0, 0.27, 2.64], ["Y", 0.06, 0.31, -2.65], ["F", -0.16, 2.39, -1.63], ["F", -2.25, 0.27, -1.87], ["F", 2.02, -0.99, 1.9], ["F", 1.87, 1.49, 1.82], ["F", 0.73, -3.08, 0.48], ["Y", -3.25, 0.25, 0.23], ["F", -0.16, -1.93, 2.79], ["Y", 3.39, 0.29, 0.55], ["F", 1.95, -1.01, -2.67], ["F", -2.2, 0.3, 2.67]], "0": [["F", 1.41, 0.88, -0.63], ["F", -1.7, -0.87, 0.79], ["Y", -0.25, 0.6, -2.54], ["Y", -0.34, 0.59, 2.55], ["F", -1.67, 1.85, 0.88], ["F", -0.62, -1.91, -1.78], ["F", 1.82, -0.72, 2.04], ["F", 0.42, -2.85, 0.55], ["F", 1.59, 1.79, 1.9], ["F", -0.45, 2.64, -1.48], ["F", -2.51, 0.55, -1.75], ["F", 1.6, -0.77, -2.59], ["F", 2.74, -1.55, -0.3], ["Y", 3.12, 0.57, 0.67], ["F", -0.42, -1.62, 2.93], ["Y", -1.79, -3.0, -0.15]], "-1": [["F", 0.04, 1.73, 0.1], ["Y", -0.9, -0.13, -2.41], ["Y", 2.49, -0.16, 0.82], ["Y", -0.89, -0.14, 2.52], ["F", 1.18, 1.16, 2.26], ["F", -2.28, 1.23, 1.08], ["F", -1.07, -2.28, -1.33], ["F", 1.13, -1.41, 2.24], ["F", -2.25, -1.48, 1.06], ["F", 1.05, 1.18, -2.44], ["F", 1.05, -1.46, -2.44], ["F", -1.29, 2.15, -1.73], ["F", 2.35, 1.94, -0.2], ["F", 2.2, -2.26, -0.14], ["F", -3.07, -0.11, -1.55], ["F", -0.13, -3.45, 0.79]], "-3": [["Y", 0.93, 1.65, -1.97], ["Y", -0.92, -1.66, 1.97], ["F", -2.61, -0.39, 0.85], ["F", 2.61, 0.38, -0.85], ["F", 1.29, -0.76, 2.36], ["F", -1.28, 0.75, -2.37], ["F", -0.5, 2.67, 0.76], ["F", 0.5, -2.67, -0.75], ["Y", -2.28, 1.71, -0.25], ["Y", 2.28, -1.72, 0.25], ["Y", 0.79, 1.66, 2.26], ["Y", -0.79, -1.66, -2.26], ["F", -1.05, 0.45, 2.84], ["F", 1.05, -0.45, -2.84], ["F", -0.98, 3.02, -1.63], ["F", 0.98, -3.03, 1.63]], "-4": [["Y", 0.69, 1.02, 2.29], ["Y", 0.77, 1.01, -2.35], ["Y", -2.44, 0.88, -0.63], ["F", 2.46, -0.31, -1.32], ["Y", -0.86, -2.24, 1.53], ["F", 1.25, -1.5, 2.17], ["Y", 1.93, -2.23, -0.04], ["F", -1.09, -0.32, 2.74], ["F", -2.31, -1.34, -1.32], ["F", 0.02, -2.88, -0.98], ["F", -2.74, -0.97, 0.9], ["F", -1.32, 0.26, -2.79], ["F", -1.06, 2.41, -1.79], ["F", 2.08, 2.27, -0.89], ["F", 0.7, 3.06, 1.19], ["F", 0.79, -1.17, -3.1]]}}}, "notes": {"on all the methods": ["Charges from +5 to −5 were calculated, in a supercell of 96 atoms whose images lie 10.3 Å apart. There, at one mean-value k-point, away from Γ, VASP relaxed 230 defect structures with PBEsol, and then, with r²SCAN, the best at each charge that the defect held. A relaxation stops, often at its first step in the second functional, once it is predicted to gain under 4 meV more in the first or 8 meV in the second (16 after its first step), and that gain is counted. One that runs out of steps may have up to 50 meV left. The size correction (after Kumagai and Oba) uses a static permittivity of 9.2 to 14.2 by axis. Of the structures in PBEsol, 120 began from random places, at charges of +5, +3, +2, +1, 0, −1, −2, −3, −4 and −5, and four of these came to no usable end. Where PBEsol left other forms near the best there, the lowest few were relaxed in r²SCAN too. Last, 23 in PBEsol began from the best structure of a nearby charge. That stage, with its finds carried to nearby charges, lowered the first supercell's own state by 0.32 eV at +5, 0.24 eV at +4, 0.12 eV at +3, 0.08 eV at +1, 0.26 eV at 0, 0.46 eV at −3, 0.52 eV at −4 and 0.28 eV at −5. Since the first supercell's size can decide between close structures, three more of them, at charges of −3 and −4, were relaxed in r²SCAN in a larger one too. Of those, one gave no usable energy. No clearly lower state came of that. After all that, one more structure was supplied, since other runs of ours suggested a lower state or a further stable charge. At −4 there was one from an earlier pass of this study, which the present one had replaced or dropped. That one was relaxed in r²SCAN in the first supercell and, if it was sound there, in the larger one, which decides. That lowered r²SCAN's own state by 0.41 eV at −4. No such find was supplied at other charges, whose changes in the larger supercell stay as they were.", "But for what was supplied, only its likeliest places and some random ones were calculated, so a lower one may have been missed.", "A guest that takes a host atom's site, and leaves that atom between the others, can count as this defect too, but the search often misses such forms. The values aren't compared with those of the two as separate defects, which may cost less.", "At a charge of −1 it has in effect taken one F's site in the first supercell, so the atom without a site is the host's.", "Only the nearest neighbours are listed, so longer bonds may be left out.", "Every value leaves out spin–orbit coupling, which in r²SCAN hardly changes the host's gap.", "The host was relaxed with its symmetry kept. On a coarser k-mesh that both codes took, VASP's gap with the supercell's PAW files differs from our DFT code's in HSE06 by −0.010 eV (−0.1%), and in DD-RSH-CAM by −0.026 eV (−0.2%).", "DD-RSH-CAM's share of exact exchange comes from the electronic permittivity in r²SCAN, and wasn't made self-consistent. Fitted to the screening in the random-phase approximation on r²SCAN's bands, its inverse range is 1.52 Å⁻¹.", "The search can still miss a lower structure. In 91 settled defects of a random sample, twelve further random starting structures at each charge that they held lowered the least energy at some Fermi level by over 0.1 eV in 11, in r²SCAN's first supercell. The median of those falls was 0.4 eV (17% of the gap), and the largest 1.9 eV. Counting unstable charges too, 27 of 424 states fell by over 0.1 eV. This record's values include no such further random structures.", "At a charge of +5, +4, +3, +1, 0, −3 and −5, the search's last stage replaced its earlier state, for a gain of under 0.5 eV. That earlier state could still be the lower in a larger supercell or a hybrid.", "To scale any error here, 0.1 eV is 0.98% of this crystal's gap in HSE06. The tests and other runs of ours that the methods' notes cite mostly used earlier builds of the programs."], "on r²SCAN": ["Aligned by the mean electrostatic potential, HSE06's valence-band top lies 1.09 eV below r²SCAN's, and its conduction-band bottom 0.48 eV above r²SCAN's, whose gap is 8.68 eV with the supercell's settings. Unless it is said below, a deep level stays put while those edges move, so its depth changes by that edge's shift.", "With r²SCAN, VASP also relaxed the states that are stable or nearly so in a larger supercell, of 192 atoms whose images lie 13.7 Å apart, and corrected them likewise. That changed their energies by +0.08 eV at +5, +0.01 eV at +4, −0.02 eV at +3, −0.04 eV at +2, −0.06 eV at +1, 0.00 eV at 0, −0.01 eV at −1, +0.01 eV at −2, +0.47 eV at −3, −0.21 eV at −4 and +0.24 eV at −5. The results include those changes, while the structures and the relaxation that follows a capture are the first cell's. Any other charge takes the change of the nearest one that was repeated. Counting from the valence-band top, the first cell alone gave (+5/+3) at 3.56 eV; (+3/+1) at 4.79 eV; (+1/0) at 5.40 eV; (0/−1) at 6.17 eV; (−1/−3) at 7.19 eV; (−3/−5) at 9.97 eV. A still larger cell might move (−1/−3) and (−3/−4) by up to as much again, either way.", "The level (+5/+3) takes more than one electron at once (negative U), and there the charge +4 lies 0.92 eV higher. The level (+3/+1) takes more than one electron at once (negative U), and there the charge +2 lies 0.38 eV higher. The level (−1/−3) takes more than one electron at once (negative U), and there the charge −2 lies 0.11 eV higher.", "At a charge of −3, it has 6 Y at 2.73 to 2.91 Å and 8 F at 2.77 to 3.06 Å, and 2 F atoms have moved 1.1 Å away from it. At a charge of −4, with one unpaired electron and 85% of the atoms' spin on two Y, it has 5 Y at 2.61 to 2.95 Å and 7 F at 2.81 to 3.10 Å, and one F atom has moved 3.4 Å off its site. At a charge of −1, it has 1 F at 1.73 Å, and one F atom has moved 1.9 Å away from it. At a charge of 0, with one unpaired electron and 72% of the atoms' spin on one P, it has 2 F at 1.78 to 2.07 Å, and one F atom has moved 0.9 Å away from it. At a charge of +1, it has 3 F at 1.79 to 1.97 Å.", "At a charge of +2 the defect can capture a hole from the valence-band top, which frees 5.15 eV. The atoms then move, by 6.9 amu^½ Å in mass-weighted distance, and give 3.45 eV to phonons, so the emission peaks at 1.70 eV. Of that relaxation, 0.63 eV is the correction for the cell's size, mostly for the ions' polarisation beyond it. The motion and its forces are only those within the cell. By the forces that set off that motion, the phonons' mean energy is 31 meV, and so the Huang–Rhys factor is 110. That makes the band 0.78 eV wide at half its height in the cold, and 1.05 eV at 300 K. The two states' parabolas cross 0.21 eV up, which is the classical barrier to capture without light. Any error in HSE06's gap passes into these energies. The two charges' structures weren't found in matching places and orientations, and copies that are alike in the crystal can differ in energy in this supercell at its one k-point. So the final state was relaxed again from its copy nearest the initial structure, and ended 0.07 eV higher. The forces lead towards that copy, so the relaxation and distance above are to it. This capture is at the level (+3/+2), 5.15 eV above the valence-band top and 5.11 eV below the conduction-band bottom. That isn't among the levels above, since the state at a charge of +2 misses being stable by 0.38 eV where it comes nearest. In that state, with one unpaired electron and 56% of the atoms' spin on one P, it has 4 F at 1.89 to 1.96 Å. Stiff modes rule the phonons' mean energy, so the Huang–Rhys factor is a lower bound. The hole is taken from its band's edge, though by this method it first traps itself in this crystal, by 1.56 eV, which would lower the zero-phonon line by as much. In our tests of an earlier version of this method in GaN, emission peaks were 0.15 to 0.9 eV too low, or 4 to 26% of its gap.", "At a charge of +5 the correction for the cell's size is 5.0 eV. It takes the charge as a point, and hasn't been tested here at so high a charge, so what rests on that state is less sure than usual.", "With the Fermi level less than 3.09 eV above the valence-band top, or less than 1.05 eV below the conduction-band bottom, its energy is below zero, so it would form until it had pushed the Fermi level back.", "The size correction reaches 5.0 eV in the first supercell, so the energy at a charge of +5, +4, +3, −4 and −5 is less sure. By this method, the last electron at a charge of −4 is bound hardly more deeply, if at all, than one that traps itself in the perfect crystal, which gains 1.32 eV with its self-interaction avoided. So it may belong or pass to the host, and that charge may not be stable. Its structure at a charge of +5 and +3 isn't described here, and may differ by bonds that are broken or made. HSE06 often makes so wide a gap too narrow, by a few tenths of an eV or, in the widest, by over 2 eV, so levels may lie further from one edge or both than is given, and one just inside the true gap may be missed. The edges' error also passes into the formation energies of charged states, and of those with a shallow or localised carrier.", "The search was cut short on the side of more negative charges, so one that isn't counted may be stable near the conduction band.", "The chemical potentials rest on energies at 0 K in r²SCAN, by our DFT code, of the elements, the host and any competing phases, each relaxed within its symmetry and searched for lower magnetic states in small cells. Those phases were picked from lists of known and predicted crystals by earlier calculations and learned potentials' estimates, so one may have been missed. Unmeasured cells that seem to be only the host with a little of the guest weren't counted.", "Between the charges −3 and −4 this P's Bader charge changes by only 0.06 e, so the carriers that make that difference probably lie mostly on the host's atoms."], "on HSE06": ["Our DFT code then relaxed the perfect cell and 14 of the defect's structures in HSE06, on the same lattice. The perfect cell's atoms moved by up to 0.01 Å, which gained 0.02 eV, and the defect's structures were given the same moves beforehand. The valence-band top and the gap of 10.23 eV are HSE06's by our DFT code for the crystal's own cell, whose atoms were relaxed likewise, but on a k-mesh and with its symmetry kept. That narrowed the gap by 0.03 eV.", "At each structure's end our DFT code searched for a lower electronic state, with the net spin free. The atoms were held in that search, so it can miss a state that is lower only once they have moved. For the states that count it found none more than 0.03 eV lower.", "At a charge of +1 the defect was also relaxed from the structure and spin that it has in DD-RSH-CAM, which gave no clearly lower state that it holds tightly. Last, this hybrid relaxed the defect straight from each supplied structure. At −4 that gave the state that counts, whose gain on relaxing is from there.", "With r²SCAN, VASP also relaxed the states that are stable or nearly so in a larger supercell, of 192 atoms whose images lie 13.7 Å apart, and corrected them likewise. That changed their energies by +0.08 eV at +5, +0.01 eV at +4, −0.02 eV at +3, −0.04 eV at +2, −0.06 eV at +1, 0.00 eV at 0, −0.01 eV at −1, +0.01 eV at −2, +0.47 eV at −3, −0.21 eV at −4 and +0.24 eV at −5. HSE06 wasn't run in that cell, and its energies at those charges are given the same changes. A still larger cell might move a level by up to as much again, either way. Any other charge takes the change of the nearest one that was repeated.", "As the Fermi level rises through the gap, the defect's charge goes from +5 to +3, then +1, then 0, then −1, then −3, then −4. (+5/+3) lies 3.78 eV above the valence-band top and 6.45 eV below the conduction-band bottom. It takes more than one electron at once (negative U), and there the charge +4 lies 1.16 eV higher. (+3/+1) lies 4.96 eV above the valence-band top and 5.26 eV below the conduction-band bottom. It takes more than one electron at once (negative U), and there the charge +2 lies 0.58 eV higher. (+1/0) lies 5.64 eV above the valence-band top and 4.59 eV below the conduction-band bottom. (0/−1) lies 6.21 eV above the valence-band top and 4.01 eV below the conduction-band bottom. (−1/−3) lies 7.50 eV above the valence-band top and 2.72 eV below the conduction-band bottom. It takes more than one electron at once (negative U), and there the charge −2 lies 0.20 eV higher. (−3/−4) lies 9.35 eV above the valence-band top and 0.88 eV below the conduction-band bottom.", "Counting from the valence-band top, the study from r²SCAN's energies, in HSE06's gap of 10.26 eV on r²SCAN's structure, has (+5/+3) at 3.51 eV; (+3/+1) at 4.77 eV; (+1/0) at 5.46 eV; (0/−1) at 6.17 eV; (−1/−3) at 7.43 eV; (−3/−4) at 9.30 eV.", "At a charge of −3, it has 6 Y at 2.73 to 2.91 Å and 8 F at 2.76 to 3.07 Å, and 4 F atoms have moved 0.8 to 1.1 Å away from it. At a charge of −4, with one unpaired electron and 72% of the atoms' spin on two Y, it has 5 Y at 2.59 to 2.94 Å and 8 F at 2.83 to 3.15 Å, and one F atom has moved 3.4 Å off its site. At a charge of −1, it has 1 F at 1.72 Å, and one F atom has moved 1.9 Å away from it. At a charge of 0, with one unpaired electron and 67% of the atoms' spin on one P, it has 2 F at 1.76 to 2.08 Å, and one F atom has moved 0.8 Å away from it. At a charge of +1, it has 3 F at 1.77 to 1.98 Å.", "The defect's own relaxation in HSE06 gained 0.03 eV at +5, 0.06 eV at +4, 0.04 eV at +3, 0.03 eV at +2, 0.04 eV at +1, 0.02 eV at 0, 0.02 eV at −1, 0.02 eV at −2, 0.02 eV at −3, 0.05 eV at −4 and 0.03 eV at −5.", "At a charge of 0 the defect can capture a hole from the valence-band top, which frees 5.64 eV. The atoms then move, by 5.1 amu^½ Å in mass-weighted distance, and give 2.19 eV to phonons, so the emission peaks at 3.44 eV. Of that relaxation, 0.58 eV is the correction for the cell's size, mostly for the ions' polarisation beyond it. The motion and its forces are only those within the cell. By the forces that set off that motion, the phonons' mean energy is 38 meV, and so the Huang–Rhys factor is 58. That makes the band 0.68 eV wide at half its height in the cold, and 0.86 eV at 300 K. The two states' parabolas cross 1.4 eV up, which is the classical barrier to capture without light. Any error in HSE06's gap passes into these energies. Stiff modes rule the phonons' mean energy, so the Huang–Rhys factor is a lower bound. This hybrid's light, as it's calculated here, wasn't checked against measurement.", "At a charge of +5 the correction for the cell's size is 4.1 eV. It takes the charge as a point, and hasn't been tested here at so high a charge, so what rests on that state is less sure than usual.", "In the study in r²SCAN, the last electron at a charge of −4 is bound hardly more deeply, if at all, than one that traps itself in the perfect crystal, which gains 1.32 eV with its self-interaction avoided. So it may belong or pass to the host, and that charge may not be stable. HSE06 often makes so wide a gap too narrow, by a few tenths of an eV or, in the widest, by over 2 eV, so levels may lie further from one edge or both than is given, and one just inside the true gap may be missed.", "The search was cut short on the side of more negative charges, so one that isn't counted may be stable near the conduction band."], "on DD-RSH-CAM": ["Our DFT code then relaxed the perfect cell and 14 of the defect's structures in DD-RSH-CAM, on the same lattice. The perfect cell's atoms moved by up to 0.03 Å, which gained 0.12 eV, and the defect's structures were given the same moves beforehand. The valence-band top and the gap of 13.52 eV are DD-RSH-CAM's by our DFT code for the crystal's own cell, whose atoms were relaxed likewise, but on a k-mesh and with its symmetry kept. That narrowed the gap by 0.08 eV. DD-RSH-CAM's share of exact exchange falls from 100% at short range to 39% at long range, which is the inverse of the crystal's electronic permittivity, and is half way between at 0.3 Å.", "At each structure's end our DFT code searched for a lower electronic state, with the net spin free. The atoms were held in that search, so it can miss a state that is lower only once they have moved. For the states that count it found none more than 0.03 eV lower.", "At a charge of +1 the defect was also relaxed from the structure and spin that it has in HSE06, which gave no clearly lower state that it holds tightly. Last, this hybrid relaxed the defect straight from each supplied structure. At −4 that gave the state that counts, whose gain on relaxing is from there.", "With r²SCAN, VASP also relaxed the states that are stable or nearly so in a larger supercell, of 192 atoms whose images lie 13.7 Å apart, and corrected them likewise. That changed their energies by +0.08 eV at +5, +0.01 eV at +4, −0.02 eV at +3, −0.04 eV at +2, −0.06 eV at +1, 0.00 eV at 0, −0.01 eV at −1, +0.01 eV at −2, +0.47 eV at −3, −0.21 eV at −4 and +0.24 eV at −5. DD-RSH-CAM wasn't run in that cell, and its energies at those charges are given the same changes. A still larger cell might move a level by up to as much again, either way. Any other charge takes the change of the nearest one that was repeated.", "As the Fermi level rises through the gap, the defect's charge goes from +5 to +3, then +1, then 0, then −1, then −3, then −4, then −5. (+5/+3) lies 6.53 eV above the valence-band top and 6.99 eV below the conduction-band bottom. It takes more than one electron at once (negative U), and there the charge +4 lies 1.22 eV higher. (+3/+1) lies 7.43 eV above the valence-band top and 6.09 eV below the conduction-band bottom. It takes more than one electron at once (negative U), and there the charge +2 lies 0.67 eV higher. (+1/0) lies 7.93 eV above the valence-band top and 5.59 eV below the conduction-band bottom. (0/−1) lies 8.54 eV above the valence-band top and 4.97 eV below the conduction-band bottom. (−1/−3) lies 9.85 eV above the valence-band top and 3.66 eV below the conduction-band bottom. It takes more than one electron at once (negative U), and there the charge −2 lies 0.12 eV higher. (−3/−4) lies 11.84 eV above the valence-band top and 1.68 eV below the conduction-band bottom. (−4/−5) lies 13.06 eV above the valence-band top and 0.45 eV below the conduction-band bottom.", "Counting from the valence-band top, the study from r²SCAN's energies, in HSE06's gap of 10.3 eV, has (+5/+3) at 3.51 eV; (+3/+1) at 4.77 eV; (+1/0) at 5.46 eV; (0/−1) at 6.17 eV; (−1/−3) at 7.43 eV; (−3/−4) at 9.30 eV. That puts (+5/+3) 6.74 eV, (+3/+1) 5.48 eV, (+1/0) 4.80 eV, (0/−1) 4.09 eV, (−1/−3) 2.83 eV and (−3/−4) 0.96 eV below HSE06's conduction-band bottom.", "At a charge of −3, it has 6 Y at 2.75 to 2.92 Å and 8 F at 2.79 to 3.08 Å, and 4 F atoms have moved 0.9 to 1.1 Å away from it. At a charge of −4, with one unpaired electron and 74% of the atoms' spin on two Y, it has 5 Y at 2.62 to 2.90 Å and 8 F at 2.83 to 3.17 Å, and one F atom has moved 3.4 Å off its site. At a charge of −5, it has 6 Y at 2.67 to 2.77 Å and 8 F at 2.82 to 3.25 Å, and 2 F atoms have moved 1.2 Å away from it. At a charge of −1, it has 1 F at 1.69 Å, and one F atom has moved 1.9 Å away from it. At a charge of 0, with one unpaired electron and 69% of the atoms' spin on one P, it has 1 F at 1.71 Å, and one F atom has moved 0.8 Å away from it.", "The defect's own relaxation in DD-RSH-CAM gained 0.39 eV at +5, 0.45 eV at +4, 0.29 eV at +3, 0.31 eV at +2, 0.24 eV at +1, 0.12 eV at 0, 0.08 eV at −1, 0.12 eV at −2, 0.10 eV at −3, 0.17 eV at −4 and 0.13 eV at −5.", "At a charge of 0 the defect can capture a hole from the valence-band top, which frees 7.93 eV. The atoms then move, by 5.9 amu^½ Å in mass-weighted distance, and give 2.47 eV to phonons, so the emission peaks at 5.46 eV. Of that relaxation, 0.60 eV is the correction for the cell's size, mostly for the ions' polarisation beyond it. The motion and its forces are only those within the cell. By the forces that set off that motion, the phonons' mean energy is 39 meV, and so the Huang–Rhys factor is 63. That makes the band 0.73 eV wide at half its height in the cold, and 0.92 eV at 300 K. The two states' parabolas cross 3.0 eV up, which is the classical barrier to capture without light. Any error in DD-RSH-CAM's gap passes into these energies. Stiff modes rule the phonons' mean energy, so the Huang–Rhys factor is a lower bound. This hybrid's light, as it's calculated here, wasn't checked against measurement.", "At a charge of +5 the correction for the cell's size is 4.0 eV. It takes the charge as a point, and hasn't been tested here at so high a charge, so what rests on that state is less sure than usual. The study stops at a charge of −5, though the defect may have room for more electrons. So a level may be missing where the Fermi level is high.", "In the study in r²SCAN, the last electron at a charge of −4 and −5 is bound hardly more deeply, if at all, than one that traps itself in the perfect crystal, which gains 1.32 eV with its self-interaction avoided. So it may belong or pass to the host, and those charges may not be stable. In our tests on seven alkali halides, DD-RSH-CAM's gap was within 0.45 eV of the measured one in five, and 0.8 and 1.3 eV too wide in the two fluorides. So this gap may be too wide, and levels may lie nearer one edge or both than is given."]}, "run_times": ["HSE06 single point, with a search for lower states, in our DFT code, 2 runs (96 to 97 atoms): 332 to 589 s each on 8 vCPUs (AMD EPYC).", "HSE06 relaxation, with a search for lower states, in our DFT code, 15 runs (96 to 97 atoms): 277 to 3,363 s each on 8 vCPUs (AMD EPYC, Intel Xeon).", "HSE06 band edges of the host in our DFT code (16 atoms): 16 s on 16 vCPUs (AMD EPYC).", "HSE06 relaxation of the host's own cell in our DFT code (16 atoms): 85 s on 8 vCPUs (AMD EPYC).", "HSE06 band edges of the host in our DFT code (16 atoms): 59 s on 8 vCPUs (AMD EPYC).", "DD-RSH-CAM single point, with a search for lower states, in our DFT code, 2 runs (96 to 97 atoms): 633 to 983 s each on 8 vCPUs (AMD EPYC, Intel Xeon).", "DD-RSH-CAM relaxation, with a search for lower states, in our DFT code, 15 runs (96 to 97 atoms): 832 to 7,637 s each on 8 vCPUs (AMD EPYC, Intel Xeon).", "DD-RSH-CAM band edges of the host in our DFT code (16 atoms): 34 s on 16 vCPUs (AMD EPYC).", "DD-RSH-CAM relaxation of the host's own cell in our DFT code (16 atoms): 115 s on 8 vCPUs (AMD EPYC).", "DD-RSH-CAM band edges of the host in our DFT code (16 atoms): 91 s on 8 vCPUs (AMD EPYC).", "HSE06 single point of a reference in our DFT code (4 atoms): 20 s on 8 vCPUs (AMD EPYC).", "r²SCAN single point, with a search for lower states, in our DFT code, 8 runs (96 to 97 atoms): 54 to 186 s each on 8 vCPUs (AMD EPYC, Intel Xeon).", "r²SCAN single point of a reference in our DFT code (4 atoms): 7 s on 8 vCPUs (Intel Xeon).", "G₀W₀ of the host in our DFT code (16 atoms): 47 s on 16 vCPUs (Intel Xeon).", "G₀W₀ of a doped supercell in our DFT code, 5 runs (97 atoms): 78 to 456 s each on 16 vCPUs (AMD EPYC, Intel Xeon)."]}